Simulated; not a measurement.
{"formula": "PtV3O9", "space_group": "C2/c", "property": "electric field gradients and quadrupole couplings", "method": {"name": "r²SCAN", "program": "dft", "known_error": "In our tests on 74 crystals, none a known magnet or with a U, 83 quadrupole couplings lay typically 10% from the measured ones, but small ones can be far off, and in four salts with nearly degenerate d orbitals Fe's Mössbauer splittings were mostly 1.6 to 3 times too large."}, "notes": ["The gradients are for atoms at rest. Vzz is the tensor's principal value of largest size. A coupling is the size of eQVzz/h, for the isotope's tabulated quadrupole moment Q (Stone, IAEA, INDC(NDS)-0833, 2021). A site's number counts its element's sites in the structure's order.", "Spin–orbit coupling is left out, which can move the gradients at and beside Pt. In our tests it moved some heavy elements' by next to nothing, and Bi's in Bi₂Se₃ by over half.", "The gradients are those of the magnetic state, whose order, uneven filling of the orbitals or slight distortion can give a site a gradient or an asymmetry that the structure's symmetry forbids. Where it makes a site's atoms differ, the largest is given. An NQR line leaves out the hyperfine field of that order, which would split it.", "The remaining notes are on the crystal's structure and ground state.", "Without a U, r²SCAN can turn an insulating oxide or halide with moments into a metal.", "r²SCAN can give a metal moments that are too large, or that the real one lacks, and can choose the wrong order."], "caution": "Some of these results are doubtful; see the notes after them.", "structure": {"cell": {"a": 13.905, "b": 7.009, "c": 9.99, "beta": 126.4}, "sites": [["Pt", "4c", 0.25, 0.25, 0], ["V", "4e", 0, 0.4775, 0.25], ["V", "8f", 0.1231, 0.1014, 0.1844], ["O", "4a", 0, 0, 0], ["O", "8f", 0.0761, 0.3291, 0.2015], ["O", "8f", 0.0977, 0.3865, 0.9173], ["O", "8f", 0.1576, 0.035, 0.8458], ["O", "8f", 0.2391, 0.1263, 0.1745]], "relaxed_in": "r²SCAN", "starting_structure": "a calculated one from the Alexandria database"}, "values": {"sites": {"Pt": {"Vzz_1e21_V_per_m2": null}, "V1": {"Vzz_1e21_V_per_m2": 4.11, "asymmetry": 0.85, "Vzz_axis": "at 79° to its shortest bond (to O)", "isotope": "51V", "quadrupole_coupling_size_MHz": 5.17, "highest_NQR_line_MHz": 1.02}, "V2": {"Vzz_1e21_V_per_m2": 2.42, "asymmetry": 0.99, "isotope": "51V", "quadrupole_coupling_size_MHz": 3.04, "highest_NQR_line_MHz": 0.584}, "O1": {"Vzz_1e21_V_per_m2": 4.29, "asymmetry": 0.67, "isotope": "17O", "quadrupole_coupling_size_MHz": 2.65, "highest_NQR_line_MHz": 0.741}, "O2": {"Vzz_1e21_V_per_m2": 4.07, "asymmetry": 0.37, "isotope": "17O", "quadrupole_coupling_size_MHz": 2.52, "highest_NQR_line_MHz": 0.737}, "O3": {"Vzz_1e21_V_per_m2": 9.29, "asymmetry": 0.35, "isotope": "17O", "quadrupole_coupling_size_MHz": 5.75, "highest_NQR_line_MHz": 1.69}, "O4": {"Vzz_1e21_V_per_m2": 8.89, "asymmetry": 0.33, "isotope": "17O", "quadrupole_coupling_size_MHz": 5.5, "highest_NQR_line_MHz": 1.62}, "O5": {"Vzz_1e21_V_per_m2": 8.71, "asymmetry": 0.15, "isotope": "17O", "quadrupole_coupling_size_MHz": 5.39, "highest_NQR_line_MHz": 1.61}}}, "ground_state": {"method": "r²SCAN", "program": "dft", "energy_above_hull_meV_per_atom": 55, "magnetic_order": "ferromagnetic", "kind_of_order_is_decided_in_this_method": false}, "notes_on_the_results": {"notes": ["In 10²¹ V/m², Vzz comes out as −3.57 (asymmetry 0.97) at Pt. That isn't given as a value, since it's what is left of large parts that cancel, on which our codes have disagreed.", "By Löwdin's projections, V1's d orbitals hold 3.25 electrons, and dxy + dx²−y² − (dxz + dyz)/2 − dz² is +0.15, with z along the axis of Vzz; V2's d orbitals hold 3.26 electrons, and dxy + dx²−y² − (dxz + dyz)/2 − dz² is +0.12, with z along the axis of Vzz. These counts move charge from anions to cations, so they compare only between sites with like neighbours, and to about 0.03 electron. A positive imbalance makes Vzz more positive, but uneven p orbitals, which aren't counted, often outweigh it.", "At O1, O2, O3, O4 and O5, a coarser mesh of k-points may change the gradient by up to a quarter, or by 0.04 × 10²¹ V/m² where it is small.", "Where the asymmetry is near 1, Vzz's sign and axis say little.", "The remaining notes are on the crystal's structure and ground state.", "The search of magnetic orders also led to another form, with space group P-1 and 16.03 Å³ per atom, which is 14 meV per atom lower, and which the energy above the hull doesn't count.", "The magnetic order is undecided, since the lowest states are too close to rank with confidence.", "The ground state's Fermi level lies about 0.8 eV above a gap of about 0.8 eV, with 2 electrons between them for every 26 atoms."]}, "run_times": {"this_property": ["r²SCAN single point with electric field gradients, 2 runs (26 atoms, spin-polarised): 48 s (144 k-points) and 1.7 min (288 k-points) on 16 vCPUs (AMD EPYC).", "r²SCAN single point (26 atoms, 245 k-points, spin-polarised): 94 s on 16 vCPUs (AMD EPYC).", "Together these used 65 vCPU-minutes."]}}